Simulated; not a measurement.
{"formula": "Sc2Ga3Sn3", "space_group": "Pmmm", "property": "Bader charges", "method": {"name": "r²SCAN, with Bader's analysis of the density", "program": "our DFT code", "known_error": "In our tests on over 100 crystals, our DFT code's and VASP's mean charges of an element differed by 0.01 e in the median, and by about 0.3 e at most, in perchlorates, where our DFT code's match a calculation with all the electrons."}, "notes": ["Sites are numbered by element in the order of the structure's list, and are given only where an element's atoms differ by 0.05 e or more.", "A Bader charge is not an oxidation state: in a salt it's usually smaller, and in an alloy it also counts how the atoms share the space.", "Our own script averages the atoms' charges, and gives any maximum of the density on a bond between two like atoms of a non-metal or metalloid to those atoms.", "Electrons between the atoms, as in an electride, count as an atom's unless the density has a maximum there.", "The values leave out spin–orbit coupling.", "The remaining notes are on the crystal's structure and ground state.", "r²SCAN puts grey tin, the reference for Sn, about 0.1 eV per atom too far below white tin, the metal (against the real difference in Mehl et al., arXiv:2010.07168). So a metal's formation energy can be about 0.1 eV too high for each Sn atom, as our fit to measured intermetallics also finds, with a wide scatter. That changes its energy above the hull only where elemental Sn is a competing phase."], "values": {"mean_charges_e": {"Sc": 1.45, "Ga": -0.46, "Sn": -0.5}, "charges_of_unlike_sites_e": {"Sn1": -0.48, "Sn2": -0.57, "Sn3": -0.46}, "mean_basin_volumes_Å3": {"Sc": 12.5, "Ga": 21.1, "Sn": 26.0}}, "structure": {"cell": {"a": 4.241, "b": 4.31, "c": 9.095}, "sites": [["Sc", "2q", 0, 0, 0.2381], ["Ga", "1b", 0.5, 0, 0], ["Ga", "2t", 0.5, 0.5, 0.2332], ["Sn", "1d", 0.5, 0, 0.5], ["Sn", "1e", 0, 0.5, 0], ["Sn", "1g", 0, 0.5, 0.5]], "relaxed_in": "r²SCAN", "starting_structure": "a calculated one from the Alexandria database"}, "ground_state": {"method": "r²SCAN", "program": "our DFT code", "energy_above_hull_meV_per_atom": 109, "magnetic_order": "none"}, "run_times": {"this_property": ["Our DFT code, r²SCAN single point with Bader charges (8 atoms, 512 k-points): 34 s on 4 vCPUs (Intel Xeon)."]}}